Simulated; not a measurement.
{"formula": "Ti2Pd2Cu2GaAl", "space_group": "P-4m2", "property": "relaxed structure and formation energy", "method": {"name": "r²SCAN", "program": "dft", "known_error": "On alloys and other crystals with few anions or none in our tests, it missed measured formation enthalpies by 0.05 eV per atom and volumes by 1.5% on average. Its competing phases and elements may have used any of our builds. Put on one zero, their energies agreed within 0.13 meV per atom in nine of ten, but about one magnetic run in fifty ended in another state."}, "notes": ["A learned potential took the relaxation's first steps, and DFT finished it. No distortion of lower symmetry was looked for, except any that an order of spins or orbitals brings, so the crystal may be unstable against one.", "The hull is built from a list of measured and predicted phases of these elements, in the same method. Most of those were relaxed by a learned potential and then loosely by DFT, which in a few left the potential's cell as it was.", "In our tests the cohesive energies of 22 transition metals missed by 0.4 eV per atom on average, and a compound carries its elements' errors in proportion.", "The states at the Fermi level are averaged over about 0.1 eV.", "A label such as Ti1 counts that element's sites, in the structure's order.", "Our list of phases has no other structure of this formula, so none was compared."], "structure": {"cell": {"a": 4.307, "c": 6.122}, "sites": [["Ti", "1a", 0, 0, 0], ["Ti", "1c", 0.5, 0.5, 0.5], ["Pd", "2g", 0, 0.5, 0.2543], ["Cu", "2g", 0, 0.5, 0.7489], ["Ga", "1b", 0.5, 0.5, 0], ["Al", "1d", 0, 0, 0.5]], "relaxed_in": "r²SCAN", "before_relaxation": {"source": "a calculated one from the Open Quantum Materials Database", "space_group": "P-4m2", "cell": {"a": 4.343, "c": 6.144}, "sites": [["Ti", "1a", 0, 0, 0], ["Ti", "1c", 0.5, 0.5, 0.5], ["Pd", "2g", 0, 0.5, 0.2524], ["Cu", "2g", 0, 0.5, 0.7491], ["Ga", "1b", 0.5, 0.5, 0], ["Al", "1d", 0, 0, 0.5]]}}, "values": {"formation_energy_eV_per_atom": -0.526, "energy_above_hull_meV_per_atom": 19, "cohesive_energy_eV_per_atom": 4.5, "band_gap_eV": 0.0, "states_at_fermi_level_per_eV_per_atom": 0.44, "unenhanced_sommerfeld_coefficient_mJ_per_K2_per_mol_of_atoms": 1.04, "density_g_per_cm3": 7.79, "volume_Å3_per_atom": 14.19, "magnetic_order": "none", "dimensions_of_bonding": 3, "is_polar": false, "nearest_neighbours_Å": {"Pd–Al": 2.63, "Ti–Pd": 2.63, "Ti–Cu": 2.64, "Cu–Ga": 2.65}, "neighbours": {"Ti1": "4 Cu at 2.65 Å, 4 Pd at 2.66 Å, 4 Ga at 3.05 Å and 2 Al at 3.06 Å", "Ti2": "4 Pd at 2.63 Å, 4 Cu at 2.64 Å, 4 Al at 3.05 Å and 2 Ga at 3.06 Å", "Pd": "4 Ti (2 at 2.63 and 2 at 2.66 Å), 2 Al at 2.63 Å, 2 Ga at 2.66 Å and 6 Cu (1 at 3.03, 4 at 3.05 and 1 at 3.09 Å)", "Cu": "4 Ti (2 at 2.64 and 2 at 2.65 Å), 2 Al at 2.64 Å, 2 Ga at 2.65 Å and 6 Pd (1 at 3.03, 4 at 3.05 and 1 at 3.09 Å)", "Ga": "4 Cu at 2.65 Å, 4 Pd at 2.66 Å and 6 Ti (4 at 3.05 and 2 at 3.06 Å)", "Al": "4 Pd at 2.63 Å, 4 Cu at 2.64 Å and 6 Ti (4 at 3.05 and 2 at 3.06 Å)"}, "lowest_mixture_of_other_formulas": [{"formula": "TiCuGa", "space_group": "P6_3/mmc", "share_of_atoms": 0.375, "formation_energy_eV_per_atom": -0.379, "structure_is_by_analogy": true}, {"formula": "TiPdCu", "space_group": "Pnma", "share_of_atoms": 0.375, "formation_energy_eV_per_atom": -0.456, "structure_is_by_analogy": true}, {"formula": "PdAl", "space_group": "P2_13", "share_of_atoms": 0.25, "formation_energy_eV_per_atom": -0.926, "structure_is_from": "the Materials Project"}], "energy_above_that_mixture_meV_per_atom": 19}, "notes_on_the_results": {"notes": ["The formation energy is relative to ω-Ti (lower in r²SCAN than its usual form), fcc Pd (ferromagnetic in r²SCAN, unlike the real metal; the moments lower that metal by about 10 meV per Pd atom), fcc Cu, α-Ga and fcc Al.", "No lower state came from starting with parallel or opposed spins."]}, "run_times": {"relaxation_and_ground_state": ["The learned potential PET-MAD, first guess at the structure, which DFT may not use (8 atoms): 12 s on 4 vCPUs (AMD EPYC).", "r²SCAN single point, 10 runs: from 9 s (8 atoms, 256 k-points, light settings) to 47 s (16 atoms, 128 k-points, spin-polarised, light settings) on 4 vCPUs (AMD EPYC), summing to 3.7 min.", "r²SCAN single point (16 atoms, 128 k-points, spin-polarised, light settings): 19 s on 16 vCPUs (AMD EPYC).", "r²SCAN relaxation (8 atoms, 360 k-points, 5 steps): 22 s on 4 vCPUs (AMD EPYC).", "r²SCAN relaxation (8 atoms, 768 k-points, 5 steps): 15 s on 16 vCPUs (AMD EPYC).", "r²SCAN single point with band energies (8 atoms, 392 k-points, bands at 193 k-points): 24 s on 4 vCPUs (AMD EPYC).", "Together these used 28 vCPU-minutes."]}}